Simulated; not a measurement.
{"formula": "Tl2CuPdF6", "space_group": "I4/mmm", "property": "relaxed structure and formation energy", "method": {"name": "r²SCAN+U (U = 3 eV on Cu)", "program": "our DFT code", "known_error": "On oxides, oxysalts and halides of mono- and divalent Cu in our tests, each left out of the fit of its elements' energies, it missed measured formation enthalpies by 0.02 eV per atom on average. Its competing phases and elements may have used any of our builds. Put on one zero, their energies agreed within 0.13 meV per atom in nine of ten, but about one magnetic run in fifty ended in another state."}, "notes": ["A learned potential took the relaxation's first steps, and DFT finished it. No distortion of lower symmetry was looked for, except any that an order of spins or orbitals brings, so the crystal may be unstable against one.", "The values with spin–orbit coupling rest on a further run, with no atom moved and the spins started along c. All the others leave it out. In our tests on six compounds, our DFT code and VASP differed by 0.01 eV per atom on average in the coupling's effect on the formation energy.", "The hull is built from a list of measured and predicted phases of these elements, in the same method. Most of those were relaxed by a learned potential and then loosely by DFT, which in a few left the potential's cell as it was.", "The energies of the metals with a U, and of O₂, F₂ and Cl₂, each have a shift that is fitted to measured formation enthalpies.", "A label such as F1 counts that element's sites, in the structure's order.", "Our list of phases has no other structure of this formula, so none was compared.", "Its gap is called direct or indirect in the zone of the magnetic cell, which is twice as large as the crystal's primitive cell and folds its bands.", "r²SCAN+U can choose the wrong magnetic order, or give one to a crystal that really has none.", "Where Cu is beyond divalent, the gap and the moments can be false: r²SCAN with a U gave both to LaCuO₃, whose films are paramagnetic metals (Wang et al., arXiv:2504.07369, 2025).", "With a U, an order of the d orbitals can distort a crystal far more than it really does."], "caution": "Some of these results are doubtful; see the notes after them.", "values": {"formation_energy_eV_per_atom": -1.804, "energy_above_hull_meV_per_atom": 10, "band_gap_eV": 1.47, "gap_is_direct": false, "least_direct_gap_eV": 1.81, "density_g_per_cm3": 7.7, "volume_Å3_per_atom": 14.95, "magnetic_order": "antiferromagnetic", "kind_of_order_is_decided_in_this_method": true, "net_moment_μB_per_formula_unit": 0.0, "formation_energy_with_spin_orbit_eV_per_atom": -1.765, "band_gap_with_spin_orbit_eV": 1.43, "dimensions_of_bonding": 3, "is_polar": false, "nearest_neighbours_Å": {"Cu–F": 1.93, "Pd–F": 2.15, "Tl–F": 2.91}, "neighbours": {"Tl": "12 F (4 at 2.91 and 8 at 3.02 Å) [TlF₁₂ cuboctahedron]", "Cu": "6 F (4 at 1.93 and 2 at 2.27 Å) [CuF₆ octahedron, uneven bonds]", "Pd": "6 F (2 at 2.15 and 4 at 2.18 Å) [PdF₆ octahedron]", "F1": "1 Pd at 2.15 Å, 1 Cu at 2.27 Å (Pd–F–Cu 180°) and 4 Tl at 2.91 Å", "F2": "1 Cu at 1.93 Å, 1 Pd at 2.18 Å (Cu–F–Pd 180°) and 4 Tl at 3.02 Å"}, "shortest_distances_of_other_pairs_Å": {"Tl–Cu": 3.65, "Tl–Pd": 3.65}, "lowest_mixture_of_other_formulas": [{"formula": "TlCuF3", "space_group": "I4/mcm", "share_of_atoms": 0.5, "formation_energy_eV_per_atom": -1.937, "structure_is_from": "our own calculations"}, {"formula": "TlPdF3", "space_group": "Pm-3m", "share_of_atoms": 0.5, "formation_energy_eV_per_atom": -1.69, "structure_is_from": "the Materials Project"}], "energy_above_that_mixture_meV_per_atom": 10}, "structure": {"cell": {"a": 5.818, "c": 8.831}, "sites": [["Tl", "4d", 0, 0.5, 0.25], ["Cu", "2a", 0, 0, 0], ["Pd", "2b", 0, 0, 0.5], ["F", "4e", 0, 0, 0.2569], ["F", "8h", 0.2346, 0.2346, 0]], "relaxed_in": "r²SCAN+U (U = 3 eV on Cu)", "before_relaxation": {"source": "a calculated one from the Open Quantum Materials Database", "space_group": "Fm-3m", "cell": {"a": 8.301}, "sites": [["Tl", "8c", 0.25, 0.25, 0.25], ["Cu", "4a", 0, 0, 0], ["Pd", "4b", 0.5, 0.5, 0.5], ["F", "24e", 0.243, 0, 0]]}}, "notes_on_the_results": {"notes": ["The crystal's relaxation began in space group Fm-3m with 10 atoms in the primitive cell, and didn't keep that symmetry.", "Through its 12 F, Tl shares faces with 6 Tl, 4 Cu and 4 Pd, and corners with 12 Tl. Through its 6 F, Cu shares faces with 8 Tl, and corners with 6 Pd. Through its 6 F, Pd shares faces with 8 Tl, and corners with 6 Cu.", "The formation energy is relative to hcp Tl, Cu's fitted energy, fcc Pd (ferromagnetic in r²SCAN, unlike the real metal; the moments lower that metal by about 10 meV per Pd atom) and F₂'s fitted energy.", "The relaxed crystal is itself among the listed phases, one from OQMD.", "Occupations of the d shells' natural orbitals, out of 1 for each spin, with U = 3 eV on Cu: Cu, majority 1.00 × 3, 0.99, 0.98 and minority 1.00 × 3, 0.98, 0.26.", "The electrons with a U may settle in several states, and this is the lowest that a search found in this cell. The orbitals with a U have less symmetry than the starting structure, and the atoms were free to follow.", "The crystal has moments on Pd, which has no U, and in our tests on such compounds the gap in r²SCAN+U was typically a third of HSE06's."]}, "run_times": {"relaxation_and_ground_state": ["The learned potential PET-MAD, first guess at the structure, which DFT may not use (10 atoms): 16 s on 4 vCPUs (Intel Xeon).", "Our DFT code, r²SCAN+U single point (10 atoms, 4×4×4 k-mesh, spin-polarised): 22 s on 4 vCPUs (Intel Xeon).", "Our DFT code, r²SCAN+U search for the lowest filling of the orbitals, 3 runs (spin-polarised, light settings): from 19 s (20 atoms, 8 k-points) to 50 s (10 atoms, 16 k-points) on 4 vCPUs (Intel Xeon), summing to 99 s.", "Our DFT code, r²SCAN+U single point, 18 runs: from 5 s (10 atoms, 75 k-points, light settings) to 35 s (20 atoms, 32 k-points, spin-polarised, light settings) on 4 vCPUs (Intel Xeon), summing to 5.9 min.", "Our DFT code, r²SCAN+U relaxation (10 atoms, 5×5×5 k-mesh, spin-polarised, 7 steps): 46 s on 4 vCPUs (Intel Xeon).", "Our DFT code, r²SCAN+U relaxation, 4 runs (spin-polarised): from 8 s (10 atoms, 5×5×5 k-mesh, 7 steps) to 27 s (20 atoms, 150 k-points, 5 steps) on 16 vCPUs, summing to 65 s.", "Our DFT code, r²SCAN+U single point with band energies, 3 runs (20 atoms, 150 k-points, spin-polarised): from 24 s (bands at 37 k-points) to 49 s (bands at 66 k-points) on 16 vCPUs (Intel Xeon), summing to 97 s.", "Our DFT code, r²SCAN+U single point with band energies (20 atoms, 36 k-points, bands at 12 k-points, spin-polarised): 46 s on 4 vCPUs (Intel Xeon).", "Our DFT code, r²SCAN+U+SOC single point with band energies (20 atoms, 36 k-points, bands at 12 k-points): 15 s on 16 vCPUs (AMD EPYC).", "Together these used 86 vCPU-minutes."]}}